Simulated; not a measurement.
{"material": "amorphous Hf₆₁La₃₉ oxynitride with 39% N", "nominal_atomic_percent": {"Hf": 24.3, "La": 15.54, "N": 23.46, "O": 36.7}, "how_its_cells_were_made": "The learned potential PET-MAD-S 1.6 cooled 6 melts of about 100 atoms (starting temperature 4400 to 4500 K) at 98 to 99 K/ps, with its pressure corrected to DFT's, to 45% of their starting temperature, and then to 300 K in a few ps. VASP, in r²SCAN+rVV10 without spin, then relaxed each glass's atoms and volume at 0 K. Springs kept the hot anions from pairing. So fast a quench leaves more disorder than a real glass has, and the composition may really crystallise or unmix.", "cell": "Number 2 of 6. One cell's values scatter about the glass's.", "atoms_in_the_cell": {"Hf": 24, "La": 15, "N": 23, "O": 36}, "structure": {"method": "A learned potential's quench, last relaxed in r²SCAN+rVV10 by our DFT code.", "cubic_cell_side_angstrom": 11.281, "positions_angstrom": {"Hf": [[6.38, 9.43, 10.26], [5.16, 10.97, 8.05], [0.53, 9.9, 9.63], [11.08, 7.98, 7.27], [3.85, 1.46, 3.53], [6.74, 7.93, 1.46], [4.28, 3.03, 0.75], [9.84, 4.33, 9.44], [9.74, 9.31, 4.59], [4.54, 2.69, 7.0], [6.65, 3.59, 4.09], [6.36, 5.94, 8.85], [6.41, 0.24, 5.23], [0.66, 11.16, 2.79], [1.0, 8.54, 1.33], [8.95, 10.31, 7.62], [9.53, 9.62, 1.63], [4.13, 5.38, 2.69], [10.41, 2.14, 7.14], [1.91, 1.94, 8.58], [1.27, 10.7, 6.19], [3.64, 4.46, 9.31], [1.03, 5.03, 7.83], [9.37, 1.78, 3.29]], "La": [[6.51, 0.38, 1.42], [3.43, 11.0, 11.03], [3.86, 7.43, 10.97], [1.27, 4.74, 0.72], [9.02, 5.37, 6.32], [9.09, 7.27, 10.28], [3.46, 8.12, 7.2], [1.32, 6.89, 4.44], [9.54, 6.17, 2.86], [7.21, 2.18, 9.08], [3.89, 9.24, 3.49], [7.76, 3.98, 0.83], [1.17, 3.24, 4.39], [10.6, 1.44, 11.19], [6.64, 7.74, 5.39]], "N": [[5.08, 9.41, 0.78], [0.04, 8.94, 3.15], [2.78, 3.77, 7.62], [10.14, 7.37, 5.4], [6.39, 7.39, 10.53], [7.32, 6.82, 7.39], [5.63, 3.97, 2.45], [10.63, 10.02, 6.23], [5.52, 3.93, 8.37], [10.08, 9.02, 8.86], [0.97, 1.33, 6.88], [2.07, 0.65, 4.15], [5.26, 11.17, 3.59], [2.98, 2.84, 10.49], [1.45, 9.46, 7.87], [9.76, 11.0, 3.24], [7.86, 9.58, 0.46], [4.93, 2.5, 4.97], [9.37, 0.8, 8.28], [3.71, 1.06, 7.97], [0.16, 3.21, 8.83], [11.09, 10.46, 0.6], [10.47, 6.1, 8.37]], "O": [[10.4, 7.75, 0.95], [4.4, 9.4, 9.17], [7.5, 1.62, 4.16], [2.24, 9.12, 5.19], [3.88, 5.14, 0.6], [10.35, 4.9, 0.09], [4.2, 1.14, 1.47], [2.94, 3.27, 2.42], [10.19, 2.29, 5.07], [1.49, 6.82, 6.9], [5.75, 0.22, 10.1], [8.16, 8.39, 3.06], [6.09, 2.61, 0.01], [0.17, 4.47, 6.1], [1.93, 5.55, 9.76], [0.29, 5.11, 2.96], [1.25, 0.48, 9.9], [4.33, 6.43, 8.87], [2.9, 5.25, 4.21], [7.91, 5.12, 9.86], [6.27, 1.21, 7.07], [8.58, 3.82, 3.1], [8.56, 1.55, 1.41], [7.13, 5.39, 4.79], [7.92, 10.12, 5.58], [5.18, 10.06, 6.26], [0.02, 1.84, 2.29], [2.26, 7.03, 1.84], [1.83, 8.79, 10.7], [2.22, 10.12, 1.87], [7.12, 9.99, 8.43], [4.46, 7.56, 5.2], [7.93, 6.34, 1.25], [8.89, 3.54, 7.72], [5.18, 7.12, 2.51], [8.95, 2.75, 10.42]]}}, "density": {"method": "The volume that VASP's r²SCAN+rVV10 gave after the learned potential's quench.", "known_error": "It was 4% from the measured density (root mean square) in 45 oxide glasses and dense films.", "g_per_cm3": 8.4}, "thermal_conductivity": {"method": "Calculated by the harmonic theory of Allen and Feldman, in r²SCAN+rVV10 without spin, by our plane-wave PAW DFT code. That relaxed the cell's atoms again at its volume, to 0.003 eV/Å, and found its force constants by perturbation theory, at 500 eV and Γ. They were interpolated to 4×4×4 wavevectors, with the long-ranged forces of the Born charges. A mode's diffusivity sums its couplings to the others by the heat flux, and we gave that sum's delta function a Gaussian's standard deviation of 0.96 meV, which is four spacings of the lower half of the modes. The modes have Bose–Einstein statistics, and the structure is frozen at every temperature. Anharmonicity, the long free paths of sound waves, any electrons' heat and a film's interfaces are left out.", "known_error": "It usually reads low, and it failed its check on films. For about 55 bulk oxide glasses at room temperature, it gave a median 0.8 of the measured value, and 0.65 to 1.1 for eight in ten. About a quarter of those were measured as diffusivities, which we multiplied by our own heat capacities. For 19 oxide and nitride films the median was 0.8 too, but that range was 0.5 to 1.6, and it predicted the changes between one laboratory's films no better than assuming none. In–Zn and In–Ga–Zn oxides read 0.45 to 0.75, and no oxide of Hf or Zr could be checked. Other temperatures are nearly unchecked, and the cold values can be much lower still, as Si₃N₄'s was at 100 K.", "at_300_k_w_per_m_k": 0.759, "along_x_y_and_z_at_300_k_w_per_m_k": [0.77, 0.753, 0.756], "by_temperature_w_per_m_k": {"100 K": 0.419, "150 K": 0.55, "200 K": 0.645, "250 K": 0.712, "300 K": 0.759, "400 K": 0.817, "500 K": 0.849, "600 K": 0.867}}, "dielectric_response": {"method": "Perturbation theory in r²SCAN+rVV10 by our DFT code, on a shifted 2×2×2 mesh, with the ions' part from the harmonic modes at Γ. One soft mode can dominate that part in a cell.", "known_error": "These weren't themselves checked against measurements. In 356 oxide cells both constants were a median 2% above those of a method in VASP, whose static constant erred by about 25% against measured oxides. That one was 1.6 to 1.8 times too high for five of nine films with much La or Zr, and only 0.4 to 0.6 of the four highest measured constants, those of Nb₂O₅, SrTa₂O₆, LaLuO₃ and a bismuth borate.", "electronic_dielectric_constant": 5.51, "static_dielectric_constant": 32.0, "mean_born_charges_e": {"Hf": 4.6, "La": 4.28, "N": -3.25, "O": -2.77}}, "run_times": ["r²SCAN+rVV10 relaxation, perturbation theory with a field and Allen–Feldman sums in our DFT code (98 atoms): 921 s on 16 vCPUs (AMD EPYC)."]}